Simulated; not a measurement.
{"formula": "CoNi2PtN", "space_group": "P4/mmm", "property": "magnetocrystalline anisotropy and orbital moments", "method": {"name": "r²SCAN with spin–orbit coupling, in the projected form, by second variation, summed by tetrahedra", "program": "dft", "known_error": "On 20 ferromagnetic metals in our tests, given their measured structures and orders, it had the measured easy direction for 16 and the anisotropy constant within a factor of two for 10, but another order can reverse its sign. r²SCAN has no unique form for spins that can tilt. On 60 random magnets with small cells, in the DFT code but with smearing, older PAW data and coarser k-meshes, the spin–orbit part in its multicollinear form, which we trust less, differed from the projected form's by a median of 21%, and had the other sign for 6. In the projected form, second variation came within 10% of self-consistent runs for 56 of the 58 of those that had both."}, "notes": ["The anisotropy field is 2K/M, the magnetic hardness is √(K/μ₀M²), and the bound on the energy product is for a coercivity as large as that field.", "With so heavy an element, second variation can be a third off a self-consistent result.", "The anisotropy is for 0 K, and includes the dipolar energy. We haven't tested the orbital moments against measurements.", "The remaining notes are on the crystal's structure and ground state.", "r²SCAN can give a metal moments that are too large, or that the real one lacks, and can choose the wrong order."], "values": {"anisotropy_constant_MJ_per_m3": 2.8, "anisotropy_energy_meV_per_magnetic_atom": 0.32, "easy_axis": "c", "direction_is_clear_of_the_k_point_error": true, "anisotropy_field_T": 10, "magnetic_hardness_parameter": 2.71, "bound_on_the_energy_product_kJ_per_m3": 95, "spin_magnetisation_T": 0.69, "orbital_moments_μB": {"spins along c": {"Co": 0.036, "Ni": 0.025, "Pt": 0.11, "N": -0.001}, "spins along [110]": {"Co": 0.051, "Ni": 0.011, "Pt": 0.12, "N": 0.005}}}, "structure": {"cell": {"a": 3.81, "c": 3.73}, "sites": [["Co", "1a", 0, 0, 0], ["Ni", "2e", 0, 0.5, 0.5], ["Pt", "1c", 0.5, 0.5, 0], ["N", "1b", 0, 0, 0.5]], "relaxed_in": "r²SCAN", "starting_structure": "a calculated one from the Alexandria database"}, "ground_state": {"method": "r²SCAN", "program": "dft", "energy_above_hull_meV_per_atom": 53, "magnetic_order": "ferromagnetic"}, "notes_on_the_results": {"notes": ["Spin–orbit coupling is added to the collinear state by second variation. In r²SCAN the spin moments within atomic spheres are Co 1.81, Ni 0.51, Pt 0.30, N 0.09 μB. The magnetic atoms are taken to be those of Co and Ni.", "The easy axis is c. Spins at right angles to it, along [110], cost 0.315 meV per magnetic atom more, so K = 2.80 MJ/m³, to within about 0.31 from the k-points and how they are summed.", "In meV per magnetic atom, the energy along [110] less that along c is made of +0.241 from spin–orbit coupling in second variation with smearing, +0.070 from removing the smearing and +0.004 from the dipolar fields between the atoms (without a sample's shape). Half the change in each element's spin–orbit energy is Co −0.084, Ni +0.070, Pt +0.316, N +0.000. That splits what two elements cause together equally between them, and would add up to the first part if second order were exact.", "Orbital moments are means over a site's atoms, projected on orthogonalised (Löwdin) atomic orbitals, in second variation, and positive where parallel to the atom's spin.", "The dipolar part is summed over the spin density of the run without spin–orbit coupling. It leaves out each atom's field on itself, taking an atom to be all the points that lie nearest to it. With touching spheres as the atoms, it would be +0.003 meV per magnetic atom, in place of +0.004.", "In its projected form, r²SCAN sees the spin density only along the direction that is being tested, so a tilt of the spins away from that direction has no exchange field.", "The finest k-mesh has 18,522 points. The directions' energies are summed on it by tetrahedra, which have no smearing but converge more slowly with the k-mesh. The density, the spin and orbital moments and the elements' shares have a Gaussian smearing of 0.1 eV. The PAW data and the cutoff, of 627 eV, are the defaults of the DFT code."]}, "run_times": {"this_property": ["r²SCAN single point (5 atoms, 686 k-points, spin-polarised): 38 s on 4 vCPUs (Intel Xeon).", "NumPy and SciPy, dipolar sum over the spin density: 4 s on 4 vCPUs (Intel Xeon).", "r²SCAN single point with force-theorem magnetic anisotropy, continued from the converged state, 2 runs (5 atoms, 686 k-points, spin-polarised): 3.9 min (5,488-point k-mesh for the non-self-consistent bands) and 8.0 min (18,522-point k-mesh for the non-self-consistent bands) on 4 vCPUs (Intel Xeon).", "Together these used 50 vCPU-minutes."]}}